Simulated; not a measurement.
{"step": "CH2NH2* → CH2* + NH2*", "face": "D0₂₃-ZrAl₃(110)", "about": "Part of a network of reactions for the thermal atomic layer deposition of ZrAl3 on itself. The slab was cut from the crystal at rev-vdW-DF2's lattice (a = 4.007, c = 17.296 Å), and is 8.6 Å thick, with its lowest 57% of atoms held and Al outermost. In rev-vdW-DF2 it had the lowest surface energy of 26 endings of 5 low-index faces that aren't polar, each in its smallest cell, at chemical potentials midway between those of the film's equilibria with its two neighbouring solids. In rev-vdW-DF2's tests of this slab with Cl, CO and an adatom, a finer k-mesh than the energies' moved an energy of adsorption by up to 0.03 eV (1.9%), a wider cell (where the site was the same) by 0.01 eV (0.7%), and more held layers by 0.05 eV (3.6%), where the percentages are of those energies' mean size. The film is taken to be this form of the crystal, though it may grow in another, or be amorphous.", "method": "Plane-wave PAW DFT in our DFT code. rev-vdW-DF2 made the structures and vibrations, from starts that learned potentials proposed, and r²SCAN+rVV10, optB88-vdW and RPBE are single points on those structures. optB88-vdW is close kin to rev-vdW-DF2, so their agreement shows little, and RPBE has no dispersion, so it binds large fragments too weakly. A star marks what is adsorbed. Each fragment is alone in its cell on a clean face, where a film that grows is crowded and rough. Energies are electronic, with no zero-point energy unless they say so. The slab is Al66Zr18, with its lowest 48 atoms held, in a cell of 1.47 nm² by 25 Å, with a dipole correction. Its k-mesh is 2×2 shifted for structures and 3×3 shifted for energies, which are extrapolated from a Gaussian smearing of 0.2 eV. Each energy had a search for lower electronic states. rev-vdW-DF2's also tested for a magnet, and the other methods have spin only where it found one. Wavenumbers are with the slab held still, so by the reduced mass the stretch of a bond to one of its atoms is too low, by up to about half where that atom is much the lighter. Reactants and products are each at their lowest found, and apart, from runs that aren't among those timed here. Atoms count as bonded within 1.22 times the sum of their covalent radii plus 0.1 Å, and hollows of different stacking aren't told apart.", "search": "The learned potential PET-MAD began 18 scans and 40 guesses with the bonds half made, and refined the lowest, which it also tried at 24 other places. Another learned potential climbed from 32 copies of the lowest tops. DFT tried 4 of the lowest paths, and a lower one may exist. Moves between sites and conformers are taken to be faster than the step. One calculator jumped between all these structures, which is the likely cause of any warning on its trajectory's energy.", "known_errors": ["Against 15 barriers of small molecules on Ru, Rh, Ir and NiAl, derived from measurements (three are those of functionals that match molecular beams, one of them RPBE), the mean absolute error was 0.41 eV (46% of the mean size) in rev-vdW-DF2, 0.50 (55%) in r²SCAN+rVV10, 0.35 (39%) in optB88-vdW and 0.16 (18%) in RPBE. On average rev-vdW-DF2 put the 7 from the gas 0.56 eV (77%) too low, the 5 splittings on the surface 0.29 eV (31%) too low and the 3 recombinations 0.28 eV (22%) too high. In rev-vdW-DF2, 29 differences between them of over 0.2 eV (0.87 on average) were 58% off, and 86% had the right sign. So rev-vdW-DF2 missed our pass mark (0.2 eV and 25%, with differences under 50% off and 85% right in sign). RPBE met it. Trends between faces are barely tested. No measured case had a halogen, a precursor or a large ligand, or was on Mo or a silicide.", "A random 162 steps were searched again on PET-MAD alone, about three times as hard and from another seed. In rev-vdW-DF2 its top was over 0.1 eV lower (about 14% of a typical barrier) in 24, and that much higher in 11. Only 10 of the lower ones were converged saddles that lead to the products, and those were at most 0.5 eV lower.", "As a test of the program alone, VASP made r²SCAN+rVV10 single points on the same structures for 1099 steps of smaller fragments without spin. Its barriers differed from our DFT code's by a mean 0.004 eV (0.6% of their mean size), and by at most 0.03."], "outcome": "The top is a saddle that was converged on DFT's forces, with a negative curvature along its mode. DFT relaxations from its two sides gave the structures before and after it. Those could stop at 0.05 eV/Å, so either may be a shelf and no true minimum.", "top_above_the_reactants_eV": {"rev-vdW-DF2": 1.6, "r²SCAN+rVV10": 1.75, "optB88-vdW": 1.52, "RPBE": 1.62, "range": "0.23 eV, 14% of their mean size (0.23 eV without RPBE)"}, "reaction_energy_eV": {"rev-vdW-DF2": -1.22, "r²SCAN+rVV10": -1.31, "optB88-vdW": -1.27, "RPBE": -1.17, "range": "0.14 eV, 11% of their mean size (0.09 eV without RPBE)", "signs": "agree"}, "rates": {"about": "By transition-state theory, at kT/h over the highest in free energy of the top and the two sides, with no tunnelling, diffusion or count of equivalent paths. Where two fragments meet, a constant is per site, and is to be multiplied by both coverages. The adsorbate's atoms vibrate harmonically on a rigid slab, with imaginary modes and those under 50 cm⁻¹ raised to that, which understates the entropy of what is loosely bound.", "°C": [200, 300, 400], "forward": {"rev-vdW-DF2_zero_point_change_to_the_top_eV": -0.19, "rev-vdW-DF2_prefactor_over_the_top_at_300_°C_per_s": "6.8e+13", "log10_rate_constant_per_s": {"rev-vdW-DF2": [-1.4, 1.4, 3.4], "r²SCAN+rVV10": [-3.0, 0.1, 2.3], "optB88-vdW": [-0.5, 2.1, 4.0], "RPBE": [-1.5, 1.3, 3.3], "range": [2.5, 2.0, 1.7], "range_without_RPBE": [2.5, 2.0, 1.7]}}, "backward": {"rev-vdW-DF2_zero_point_change_to_the_top_eV": -0.08, "rev-vdW-DF2_prefactor_over_the_top_at_300_°C_per_s": "8.3e+13", "log10_rate_constant_per_s": {"rev-vdW-DF2": [-15.4, -10.2, -6.5], "r²SCAN+rVV10": [-17.9, -12.3, -8.3], "optB88-vdW": [-15.1, -9.9, -6.3], "RPBE": [-15.1, -9.9, -6.3], "range": [2.8, 2.4, 2.0], "range_without_RPBE": [2.8, 2.4, 2.0]}}}, "in_rev-vdW-DF2": {"apart": {"CH2NH2*": "C to 1 Al; N to 1 Al", "CH2*": "C to 2 Al", "NH2*": "N to 2 Al"}, "along_the_path": {"before": {"eV_against_the_top_on_the_structures_mesh": -1.62, "parting_C1–N4_Å": 1.51, "bonded": "C to 1 Al; N to 1 Al"}, "top": {"eV_against_the_top_on_the_structures_mesh": 0.0, "parting_C1–N4_Å": 2.5, "bonded": "C to 1 Al; N to 1 Al"}, "after": {"eV_against_the_top_on_the_structures_mesh": -1.85, "parting_C1–N4_Å": 3.07, "bonded": "C to 2 Al and 1 Zr; N to 2 Al"}}, "at_the_top": {"bonds_to_the_slab_Å": {"C1–Al(s)": [1.92], "N4–Al(s)": [1.86]}, "own_bonds_Å": {"C1–H2": 1.09, "C1–H3": 1.1, "N4–H5": 1.02, "N4–H6": 1.02}, "bader_charge_e": -1.38, "bader_charges_e": {"C1": -0.77, "H2": 0.02, "H3": 0.02, "N4": -1.36, "H5": 0.35, "H6": 0.35}, "work_function_eV": {"clean": 4.21, "with_it": 4.02}, "largest_move_of_a_slab_atom_Å": 0.27, "wavenumbers_cm-1": "296i 87 101 119 271 431 502 528 541 606 639 789 1332 1500 2965 3088 3403 3499", "structure_Å": "C1 0.00 0.00 1.59; H2 1.08 -0.16 1.57; H3 -0.44 -0.39 2.52; N4 0.88 2.30 2.01; H5 0.08 2.71 2.50; H6 1.65 2.17 2.67; Al(s) -1.07 0.49 0.08; Al(s) 1.21 2.68 0.21"}}, "run_times": ["a search for a fragment's poses with the learned potential PET-MAD (90 atoms): 123 s on 16 vCPUs (AMD EPYC).", "a search for a step's saddles with the learned potential PET-MAD (90 atoms): 719 s on 16 vCPUs (AMD EPYC).", "rev-vdW-DF2 search for a saddle and its ends in our DFT code, with the learned potential PET-MAD choosing the steps, 2 runs (90 atoms): 516 to 641 s each on 16 vCPUs (AMD EPYC, Intel Xeon).", "rev-vdW-DF2 relaxation of a slab in our DFT code (84 atoms): 34 s on 16 vCPUs (Intel Xeon).", "rev-vdW-DF2 single point on a slab in our DFT code, with a search for lower electronic states, 3 runs (84 to 90 atoms): 63 to 277 s each on 16 vCPUs (AMD EPYC, Intel Xeon).", "r²SCAN+rVV10 single point on a slab in our DFT code, with a search for lower electronic states, 2 runs (84 to 90 atoms): 99 s each on 16 vCPUs (AMD EPYC).", "optB88-vdW single point on a slab in our DFT code, with a search for lower electronic states, 2 runs (84 to 90 atoms): 45 to 56 s each on 16 vCPUs (AMD EPYC).", "RPBE single point on a slab in our DFT code, with a search for lower electronic states, 2 runs (84 to 90 atoms): 25 to 31 s each on 16 vCPUs (AMD EPYC).", "searches for saddles and their ends with a learned potential, and not DFT (90 atoms): 17 s on one shared H100.", "rev-vdW-DF2 force constants of an adsorbate by finite differences in our DFT code (90 atoms): 398 s on 16 vCPUs (Intel Xeon)."]}